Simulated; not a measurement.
{"formula": "CsNiPdF5", "space_group": "Imma", "property": "magnetic ground state among collinear orders", "method": {"name": "r²SCAN+U (U = 2.4 eV on Ni)", "program": "dft", "known_error": "On oxides and halides with a U in our tests, it told rightly whether a magnet has a net moment or is an antiferromagnet in 158 of 184, missed measured ordered moments by 0.3 μB on average, and gave an order to 10 of 11 that really have none. Its competing phases and elements may have used one too. Put on one zero, their energies agreed within 0.13 meV per atom in nine of ten, but about one magnetic run in fifty ended in another state."}, "notes": ["The moments are spins alone, and a site's is that within a sphere whose radius is about 0.4 of its atom's shortest bond.", "In our tests on five chlorides and bromides, the gap in r²SCAN with a U was up to 1.5 eV too narrow. We have tested no fluoride, whose gap may be several eV too narrow."], "caution": "Some of these results are doubtful; see the notes after them.", "structure": {"cell": {"a": 6.464, "b": 7.544, "c": 10.553}, "sites": [["Cs", "4e", 0, 0.25, 0.6179], ["Ni", "4a", 0, 0, 0], ["Pd", "4c", 0.25, 0.25, 0.25], ["F", "4e", 0, 0.25, 0.9308], ["F", "16j", 0.2291, 0.0638, 0.1196]], "relaxed_in": "r²SCAN+U (U = 2.4 eV on Ni)", "starting_structure": "a calculated one from the Materials Project"}, "values": {"magnetic_order": "antiferromagnetic", "kind_of_order_is_decided_in_this_method": true, "net_moment_μB_per_formula_unit": 0.0, "site_moments_μB": {"Ni": [1.74, -1.74]}, "list_of_orders": [{"order": "the ground state's order (spins opposed in all of the Ni–Ni pairs at 3.77 Å and all at 6.19 Å)", "energy_meV_per_magnetic_atom": -6.7}, {"order": "spins opposed in all of the Ni–Ni pairs at 3.77 Å and half at 6.19 Å", "energy_meV_per_magnetic_atom": -5.7}, {"order": "spins opposed in all of the Ni–Ni pairs at 3.77 Å and none at 6.19 Å", "energy_meV_per_magnetic_atom": -4.6}, {"order": "spins opposed in half of the Ni–Ni pairs at 3.77 Å and half at 6.19 Å", "energy_meV_per_magnetic_atom": -2.4}, {"order": "parallel spins", "energy_meV_per_magnetic_atom": 0}]}, "ground_state": {"method": "r²SCAN+U", "program": "dft", "energy_above_hull_meV_per_atom": 0}, "notes_on_the_results": {"notes": ["By their coarse meshes of k-points, the list's energies can be several meV off.", "Spins are opposed in all of the Ni–Ni pairs at 3.77 Å. The spins form alternating (011) layers, 3.1 Å apart.", "This is the lowest state found from eight collinear starts. The list's distances and energies, per Ni, are from rougher runs with fewer k-points, on the structure relaxed from parallel spins. With the full k-points, and relaxed only where that promised a gain, this state lies 6.7 meV per Ni below parallel spins. Relaxing this order promised next to no gain, so its structure is the one to which the parallel start relaxed. The list leaves out further states, from +0.8 up."]}}